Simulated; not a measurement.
{"formula": "CuGaS2", "space_group": "I-42d", "property": "how the gap and the moments change with volume and pressure", "method": {"name": "a calculation under pressure, starting from the crystal as relaxed in r²SCAN+D3", "program": "our DFT code", "run_in": "r²SCAN+D3", "as_run": ["Our DFT code calculated the response to pressure, in r²SCAN+D3."], "in_general": "The crystal is held at 2% less and more volume, or 1% if its gap is narrow, with its shape and atoms relaxed, in the ground state's own method and magnetic order. The gap is that method's own, and not a hybrid's. No slope counts where the two sides differ widely, as when another band edge or spin state takes over. Our DFT code or VASP gives each cell's forces, stress, moments and levels. Our DFT code relaxes the atoms, and our own scripts do so for VASP, whose stress they correct for its cutoff. They also choose the cells and take differences."}, "notes": ["Our DFT code calculated the response to pressure, in r²SCAN+D3."], "structure": {"cell": {"a": 5.291, "c": 10.459}, "sites": [["Cu", "4a", 0, 0, 0], ["Ga", "4b", 0, 0, 0.5], ["S", "8d", 0.2495, 0.25, 0.125]], "relaxed_in": "r²SCAN+D3", "starting_structure": "a measured one from the Crystallography Open Database"}, "values": {"gap's_slope_with_the_logarithm_of_the_volume_in_eV": -5.56, "gap's_slope_with_pressure_in_meV_per_GPa": 61.9, "least_direct_gap's_slope_with_the_logarithm_of_the_volume_in_eV": -5.56, "growth_of_the_moments_for_1%_more_volume_in_%": null, "bulk_modulus_under_hydrostatic_pressure_in_GPa": 90}, "notes_on_the_results": {"notes": ["Under pressure: with 2% less and more volume (steps of 0.02 in ln V), and the shape and atoms relaxed, the pressure changes by +1.88 and −1.71 GPa, which is a bulk modulus of 89.7 GPa. Each 1% of volume changes a by 0.34% and c by 0.31%.", "The r²SCAN+D3 gap changes by +112 meV when squeezed and by −110 meV when stretched, so dE/d ln V is −5.56 eV and dE/dP is 61.9 meV per GPa.", "The gap stays direct, so the least direct gap has the same slope."]}, "run_times": {"this_calculation": ["Our DFT code, r²SCAN+D3 relaxation in a fixed cell, 5 runs (8 atoms, 245 k-points): from 12 s (1 step) to 26 s (3 steps) on 4 vCPUs (AMD EPYC), summing to 99 s.", "Our DFT code, r²SCAN+D3 single point with band energies, 3 runs (8 atoms, 75 k-points, bands at 40 k-points): 8 to 25 s each on 4 vCPUs (Intel Xeon), summing to 56 s.", "Together these used 10 vCPU-minutes."]}}